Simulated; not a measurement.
{"material": "perovskite CaTiO₃ with 1 Mg for Ti and 1 W for Ti in 8 formula units, in the lowest arrangement found, stress-free", "wanted": "its permittivity, soft modes and gap, as a capacitor's dielectric", "series": ["perovskite ATiO₃ with 1 Mg for Ti and 1 W for Ti in 8 formula units, in the lowest arrangement found, stress-free: A changes", "perovskite CaTiO₃ with 1 Mg for Ti in 8 formula units, made neutral, in the lowest arrangement found, stress-free: what makes it neutral changes"], "method": "Plane-wave PAW DFT in VASP 6.6.1 (a patched build, r10), at 0 K and without spin, in a neutral periodic cell, Ca₈Ti₆MgWO₂₄. It has a cutoff of 600 eV, mostly the GW potentials, a correction for Pulay stress, and 8 k-points, moved a quarter of a step off Γ. The learned potential PET-MAD relaxed all 3 distinct arrangements of the added and missing atoms. It then searched for distortions from 40 shaken starts, and PBEsol relaxed its lowest 3 minima and went on from the lowest. As the cell repeats, its added W and Mg atoms form endless rows of sites under 4 Å apart. Each functional relaxed the atoms and the lattice itself, and went on downhill wherever a vibration at Γ was unstable, alone or with a strain, whose stiffness was taken from the learned potential. So only distortions with this cell's period were tried. Force constants are by central differences: along all 117 directions in PBEsol, and along the soft and polar ones (20 in r²SCAN+rVV10 and 23 in the LDA) in the others, with PBEsol's between the rest. Optical permittivities and Born charges are by perturbation theory, which VASP doesn't have for meta-GGAs. So each permittivity that is labelled r²SCAN+rVV10 has that functional's structure and forces, but PBEsol's optical part and Born charges on that structure. For fields of 1 MV/cm, the atoms are relaxed at fixed strain under the field's forces on their zero-field Born charges, with the symmetry that the field leaves. Gaps are on a finer mesh through Γ. A hybrid's is for the r²SCAN+rVV10 structure, as PBEsol's gap there plus the hybrid's change from it on a coarse mesh. The dielectric-dependent hybrid is PBE0 with its share of exact exchange set to 1 over PBEsol's mean optical permittivity there.", "definitions": "Permittivities are relative and at fixed strain, for one domain with classical ions at 0 K, and have no part from moving walls, hopping defects or carriers. a, b and c are the conventional axes of the ideal perovskite structure, as this cell deforms them. Where it shears them, values along a, b and c are along the three perpendicular directions that lie nearest to them. A mean is a third of the trace. A numerical range is for every force constant being 0.1 eV/Å² stiffer or softer, and a permittivity is given as over a value where a direction that carries a dipole is too flat to resolve. The permittivity between two fields is the change in electric displacement over the change in field, each applied to the relaxed cell. An axis's soft mode is the lowest transverse vibration that gives at least a tenth of the ions' permittivity along it, or else the one that gives most. Where several give about a tenth, a slight change in the forces can change which that is. A negative frequency is an imaginary one. A polar distortion is one that allows a polarisation which the ions on their ideal sites wouldn't, and may be only a dopant's off-centring. Shifts are from the nearest ideal sites, less the anions' mean shift. Their polarisation has no part from the electrons, and includes that of the atoms that move around a dopant or vacancy, which isn't ferroelectricity. Space groups hold within 0.012 Å, and coordinations are Hoppe's effective ones. A cell's framework is the bonds of the cations on Ti's sites, up to 1.3 times each one's mean length. The cell counts as its phase while it keeps most of the ideal framework's bonds, gains few others, and keeps roughly its shape, so it may be tilted, distorted, or rebuilt around a dopant.", "known_errors": ["Against measurements, where the first method is judged by marks that were set beforehand. In these checks alone, a cell with any polar distortion counts as having a 1/ε of 0, since none of the measured crystals is ferroelectric.", "1/ε of titanates and KTaO₃ at room temperature, in r²SCAN+rVV10, PBEsol and the LDA: 5 values are off by a mean 46%, 61% and 32%, or with signs −43%, −61% and −12% (mark 20%). That misses. Scored again afterwards, with each polar cell's own permittivity: 5 values are off by a mean 36%, 42% and 32%, or with signs −33%, −41% and −12%.", "1/ε of rutile, titanates and BaZrO₃ under 50 K, in r²SCAN+rVV10, PBEsol and the LDA: 6 values are off by a mean 32%, 49% and 31%, or with signs −27%, −49% and −2.7% (mark 20%). That misses.", "1/ε between undoped oxides or their axes, in r²SCAN+rVV10, PBEsol and the LDA: 20 changes are off by 23%, 24% and 26% of their mean size (mark 50%); the sign is right in 20, 20 and 20 of 20 (mark 80%). That passes. Scored again afterwards, with each polar cell's own permittivity: 20 changes are off by 24%, 26% and 26% of their mean size; the sign is right in 20, 19 and 20 of 20.", "1/ε with doping or alloying, in rutile, perovskites and MgO, where Al in rutile has only a sign, in r²SCAN+rVV10, PBEsol and the LDA: 7 changes are off by 132%, 122% and 136% of their mean size (mark 50%); the sign is right in 8, 5 and 7 of 10 (mark 80%). That misses. Scored again afterwards, with each polar cell's own permittivity: 7 changes are off by 62%, 72% and 63% of their mean size; the sign is right in 8, 6 and 7 of 10.", "Whether a crystal, alloy or strained film is ferroelectric when cold, in r²SCAN+rVV10, PBEsol and the LDA: it's right in 17, 15 and 17 of 19 (mark 80%). That passes.", "SrTiO₃'s permittivity between ±1 MV/cm at room temperature, from a fit that is probably extrapolated, and which of two directions in rutile a field lowers more, in r²SCAN+rVV10, PBEsol and the LDA: 1 value is off by 39%, 54% and 17%, or with signs 39%, 54% and 17% (mark 30%); the sign is right in 1, 1 and 1 of 1 (mark 100%). That misses.", "Undoped oxides' soft modes at room temperature, in r²SCAN+rVV10, PBEsol and the LDA: 11 values are off by a mean 17%, 27% and 15%, or with signs −14%, −27% and −9% (mark 15%). That misses.", "Undoped oxides' lattice constants at room temperature, in r²SCAN+rVV10, PBEsol and the LDA: 12 values are off by a mean 0.2%, 0.3% and 1.2%, or with signs −0.2%, −0.3% and −1.2% (mark 0.5%). That passes.", "Undoped oxides' optical permittivity, which for the first method is PBEsol's on its structure, in r²SCAN+rVV10, PBEsol and the LDA: 7 values are off by a mean 15%, 16% and 15%, or with signs 15%, 16% and 15% (mark 10%). That misses.", "Undoped oxides' gaps, mostly optical ones, in HSE06, the dielectric-dependent hybrid, r²SCAN+rVV10, PBEsol and the LDA: 18 values are off by a mean 8%, 6%, 29%, 42% and 40%, or with signs −2.6%, 3.0%, −29%, −42% and −40% (mark 10%); 11 changes are off by 38%, 20%, 38%, 48% and 43% of their mean size (mark 50%); the sign is right in 10, 11, 10, 9 and 10 of 11 (mark 80%). That passes.", "Undoped CaTiO₃'s permittivity in r²SCAN+rVV10 is about 290 to 590 along its axes, against a measured 170 at room temperature (quoted by Železný and others).", "A ferroelectric cell's permittivity is that of one frozen domain. So a dopant or strain that makes it more polar can lower it here, and yet raise it at room temperature, by bringing the Curie point nearer. No such permittivity has a check against measurements.", "A finer k-mesh moved a soft mode's force constant by up to 0.1 eV/Å² in rutile, anatase and SrTiO₃, which is about 3% of a permittivity of 100, and 30% of one of 1,000. Equivalent axes can differ by as much. Four cases were repeated whole on finer meshes, which moved their gaps by under 1%.", "In the first 63 repeats in Quantum ESPRESSO, with other potentials, PBEsol's 1/ε differed by a median 3%. Soft crystals differed more: KTaO₃'s permittivity was about 330 here and 2,500 there, and BaO's 109 and 75.", "A doped cell is one arrangement, and not an average over them. So the arrangement, and the cell's shape, can decide the sign of a change, and of a trend with the share.", "The learned potential slightly favours polar forms. Of the first 135 cells that were searched again from another seed, two ended lower, by 1 and 4 meV per formula unit. "], "doubts": ["Some of these results are doubtful; see the notes after them."], "static_permittivity_along_a_b_c": {"r²SCAN+rVV10": [145, 247, 110], "PBEsol": [171, 368, 109], "LDA": [107, 145, 139]}, "mean_static_permittivity": {"r²SCAN+rVV10": 167, "PBEsol": 216, "LDA": 130}, "principal_static_permittivities": {"r²SCAN+rVV10": [109, 139, 253], "PBEsol": [109, 156, 384], "LDA": [105, 139, 148]}, "optical_permittivity_along_a_b_c": {"PBEsol on the r²SCAN+rVV10 structure": [5.7, 5.79, 5.74], "PBEsol": [5.68, 5.77, 5.72], "LDA": [5.79, 5.85, 5.83]}, "along b (the most polarisable axis in PBEsol)": {"static_permittivity's_numerical_range": {"r²SCAN+rVV10": [218, 286], "PBEsol": [302, 480], "LDA": [135, 156]}, "permittivity_between_fields_of_±1_MV_per_cm": {"r²SCAN+rVV10": 138, "PBEsol": 151, "LDA": 112}, "polarisation_gained_in_each_field_uC_per_cm2": {"r²SCAN+rVV10": [12.25, 12.02], "PBEsol": [13.59, 13.03], "LDA": [9.79, 9.79]}, "energy_stored_in_each_field_J_per_cm3": {"r²SCAN+rVV10": [4.73, 4.7], "PBEsol": [4.57, 4.58], "LDA": [4.35, 4.32]}}, "soft_mode_along_a_b_c_per_cm": {"r²SCAN+rVV10": [57, 57, 108], "PBEsol": [49, 49, 104], "LDA": [74, 96, 71]}, "its_share_of_the_ions'_permittivity": {"r²SCAN+rVV10": [0.53, 0.13, 0.11], "PBEsol": [0.37, 0.54, 0.12], "LDA": [0.14, 0.43, 0.35]}, "the_cell's_lowest_and_highest_optical_vibration_per_cm": {"PBEsol": [49, 849]}, "gap_eV": {"r²SCAN+rVV10": 2.3, "PBEsol": 1.97, "LDA": 1.85, "HSE06": 3.35, "dielectric-dependent hybrid": 3.45}, "dielectric-dependent_hybrid's_share_of_exact_exchange": 0.174, "space_group": {"r²SCAN+rVV10": "P1, with a polar distortion", "PBEsol": "P1, with a polar distortion", "LDA": "P1, with a polar distortion"}, "a_b_c_A": {"r²SCAN+rVV10": [3.831, 3.826, 3.814], "PBEsol": [3.83, 3.824, 3.81], "LDA": [3.79, 3.787, 3.769]}, "angles_deg": {"r²SCAN+rVV10": [90.1, 90.0, 88.8], "PBEsol": [90.1, 89.9, 88.7], "LDA": [90.1, 90.0, 88.6]}, "volume_per_formula_unit_A3": {"r²SCAN+rVV10": 55.9, "PBEsol": 55.8, "LDA": 54.09}, "mean_polar_shift_of_Ti_along_a_b_c_A": {"r²SCAN+rVV10": [-0.031, -0.001, -0.023], "PBEsol": [-0.033, -0.002, -0.027], "LDA": [-0.021, 0.0, -0.011]}, "polarisation_of_the_ions'_shifts_by_formal_charges_uC_per_cm2": {"r²SCAN+rVV10": 4.3, "PBEsol": 4.8, "LDA": 2.6}, "mean_angle_at_the_anions_that_join_octahedra_deg": {"r²SCAN+rVV10": 153.4, "PBEsol": 152.8, "LDA": 152.1}, "what_explains_them_in_r²SCAN+rVV10": {"by_element": {"Ca": {"mean_bond_A": 2.459, "shortest_bond_A": 2.264, "coordination": 7.5, "largest_shift_A": 0.34, "mean_PBEsol_born_charge_along_a_b_c_e": [2.45, 2.51, 2.43]}, "Ti": {"mean_bond_A": 1.951, "shortest_bond_A": 1.865, "coordination": 5.8, "largest_shift_A": 0.1, "mean_PBEsol_born_charge_along_a_b_c_e": [6.33, 6.74, 6.46]}, "W": {"mean_bond_A": 1.912, "shortest_bond_A": 1.878, "coordination": 6.0, "largest_shift_A": 0.01, "mean_PBEsol_born_charge_along_a_b_c_e": [8.7, 6.32, 8.78]}, "Mg": {"mean_bond_A": 2.042, "shortest_bond_A": 2.016, "coordination": 6.0, "largest_shift_A": 0.01, "mean_PBEsol_born_charge_along_a_b_c_e": [2.64, 2.73, 2.61]}, "O": {"largest_shift_A": 0.52, "mean_PBEsol_born_charge_along_a_b_c_e": [-2.87, -2.9, -2.9]}}, "framework's_bonds": {"ideal": 48, "lost": 0, "new": 0}, "valence_edge": {"over_the_mean_potential_at_the_oxygen_cores_eV": 122.12, "elements'_shares": {"O": 0.93}}, "conduction_edge": {"over_the_mean_potential_at_the_oxygen_cores_eV": 124.41, "elements'_shares": {"Ti": 0.57, "W": 0.31, "O": 0.11}}}, "changes": {"from": "perovskite CaTiO₃, stress-free", "1000 over the mean static permittivity": {"r²SCAN+rVV10": 4.0, "PBEsol": 4.4, "LDA": 2.5, "methods_agree_on_the_sign": "yes", "note": "In PBEsol this change is only an estimate, since a direction in the cell that it's compared with is too flat to resolve. With a force constant of 0.02 eV/Å² there, 1000 over that cell's permittivity is 0.2, but it could be from 0 to 0.9."}, "the permittivity between fields of ±1 MV/cm along the most polarisable axis": {"r²SCAN+rVV10": -53.0, "PBEsol": -57.0, "LDA": -37.0, "methods_agree_on_the_sign": "yes"}, "the gap, in eV": {"r²SCAN+rVV10": -0.54, "PBEsol": -0.46, "LDA": -0.57, "HSE06": -0.62, "dielectric-dependent hybrid": -0.41, "methods_agree_on_the_sign": "yes"}}, "r²SCAN+rVV10_structure": {"cell_A": [[7.661, 0.078, 0.002], [0.078, 7.652, -0.007], [0.002, -0.007, 7.629]], "fractional_positions": {"Ca": "0.9820 0.9626 0.9996; 0.0140 0.0116 0.4946; 0.9680 0.4938 0.9995; 0.0270 0.5327 0.5002; 0.4715 0.9682 0.0001; 0.5295 0.0051 0.4991; 0.4839 0.4889 0.0061; 0.5191 0.5368 0.5008", "Ti": "0.2411 0.2517 0.2496; 0.2502 0.7490 0.2502; 0.7422 0.2459 0.2415; 0.7482 0.2520 0.7447; 0.7499 0.7488 0.2497; 0.7503 0.7519 0.7499", "W": "0.2502 0.2500 0.7491", "Mg": "0.2500 0.7501 0.7501", "O": "0.2191 0.3074 0.9957; 0.0048 0.2913 0.2969; 0.2099 0.0064 0.2069; 0.2821 0.1934 0.5058; 0.0055 0.2959 0.7060; 0.2042 0.0148 0.7973; 0.2946 0.7200 0.0088; 0.9988 0.7099 0.2123; 0.2943 0.4945 0.2936; 0.2054 0.7813 0.4915; 0.9913 0.7056 0.7870; 0.2967 0.4858 0.7046; 0.8060 0.2220 0.0003; 0.5025 0.2088 0.2041; 0.7908 0.0007 0.2892; 0.6974 0.2771 0.5037; 0.4954 0.2043 0.7952; 0.7944 0.0045 0.7126; 0.7214 0.7936 0.0027; 0.5027 0.7897 0.2878; 0.7119 0.4989 0.2121; 0.7787 0.7066 0.4982; 0.5088 0.7937 0.7129; 0.7062 0.4947 0.7903"}}, "notes_on_the_results": {"doubts": ["In PBEsol a vibration that carries a dipole is so soft that the static permittivity along b (the most polarisable axis in PBEsol) is uncertain by more than 20%.", "The functionals differ more than twofold on the static permittivity along b (the most polarisable axis in PBEsol).", "In r²SCAN+rVV10, PBEsol and the LDA the cell is polar, so its permittivity may be a frozen ferroelectric's, and far from that at room temperature."]}, "run_times": ["a search with the learned potential PET-MAD (40 atoms): 272 s on 16 vCPUs (AMD EPYC).", "PBEsol relaxation in VASP, 4 runs (40 atoms): 228 to 809 s each on 32 vCPUs (AMD EPYC).", "PBEsol forces on displaced atoms in VASP, 13 runs (40 atoms): 1,243 to 2,072 s each on 32 vCPUs (AMD EPYC, Intel Xeon).", "r²SCAN+rVV10 relaxation in VASP (40 atoms): 1,024 s on 32 vCPUs (Intel Xeon).", "PBEsol permittivity and Born charges by perturbation theory in VASP, 2 runs (40 atoms): 1,285 to 1,822 s each on 32 vCPUs (AMD EPYC, Intel Xeon).", "r²SCAN+rVV10 forces on displaced atoms in VASP, 8 runs (40 atoms): 784 to 1,934 s each on 32 vCPUs (AMD EPYC, Intel Xeon).", "r²SCAN+rVV10 relaxation under constant forces in VASP, 6 runs (40 atoms): 968 to 1,617 s each on 32 vCPUs (AMD EPYC, Intel Xeon).", "r²SCAN+rVV10 levels on a fine mesh in VASP (40 atoms): 826 s on 32 vCPUs (AMD EPYC).", "PBEsol relaxation under constant forces in VASP, 2 runs (40 atoms): 517 to 606 s each on 32 vCPUs (AMD EPYC, Intel Xeon).", "PBEsol levels on a fine mesh in VASP, 2 runs (40 atoms): 639 to 724 s each on 32 vCPUs (AMD EPYC, Intel Xeon).", "LDA relaxation in VASP (40 atoms): 830 s on 32 vCPUs (AMD EPYC).", "LDA forces on displaced atoms in VASP, 4 runs (40 atoms): 850 to 1,331 s each on 32 vCPUs (AMD EPYC, Intel Xeon).", "LDA permittivity and Born charges by perturbation theory in VASP (40 atoms): 1,017 s on 32 vCPUs (AMD EPYC).", "LDA relaxation under constant forces in VASP, 2 runs (40 atoms): 406 to 575 s each on 32 vCPUs (AMD EPYC, Intel Xeon).", "LDA levels on a fine mesh in VASP (40 atoms): 474 s on 32 vCPUs (AMD EPYC).", "HSE06 single point in VASP (40 atoms): 1,252 s on 32 vCPUs (Intel Xeon).", "dielectric-dependent hybrid single point in VASP (40 atoms): 1,067 s on 32 vCPUs (AMD EPYC)."]}